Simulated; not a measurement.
{"formula": "Tl5PuSe4", "space_group": "C2/m", "property": "refractive index and optical absorption", "method": {"name": "r²SCAN+rVV10 by independent particles, moved to HSE06's gap, without excitons, local fields, phonons or spin–orbit coupling", "program": "dft", "known_error": "In our test on PbTe, whose gap spin–orbit coupling nearly closes, this method falsely made it a solar cell of 28% efficiency."}, "notes": ["Spin–orbit coupling, which is left out, splits a partly filled f shell, and may change the gap and this spectrum markedly.", "The onsets share the error of HSE06's gap. We have no test on such magnets, and in our tests on four magnetic dioxides of actinides HSE06 missed the measured gap by 0.3 eV on average.", "The remaining notes are on the crystal's structure and ground state.", "A partly filled 5f shell has several states in r²SCAN, and a calculation can end in one that is up to 0.1 eV per atom above the lowest, with another gap and another ranking of the magnetic orders.", "r²SCAN puts the filled 5f levels of plutonium too high and the empty ones too low, so the real gap may be much wider than r²SCAN's.", "The ground state's band edges weren't searched for again with spin–orbit coupling, so its gap with that may be too wide. The ground state's two gaps alone don't show whether spin–orbit coupling has inverted the bands.", "With spin–orbit coupling a gap in r²SCAN+rVV10 is usually too narrow, unless the bands are inverted, so it needn't be nearer the real one than the gap without.", "r²SCAN+rVV10 can choose the wrong magnetic order, or give one to a crystal that really has none."], "caution": "Some of these results are doubtful; see the notes after them.", "values": {"refractive_index_at_long_wavelengths": 3.18, "electronic_permittivity": 10.1, "refractive_index_at_589_nm": 3.81, "refractive_index_at_589_nm_by_polarisation": {"at 5° from a": 3.61, "nearly perpendicular to the ab plane": 3.81, "at 5° from b": 4.0}, "birefringence_at_long_wavelengths": 0.181, "birefringence_at_589_nm": 0.389, "abbe_number": null, "onset_of_direct_absorption_at_1_per_μm_eV": 1.08, "onset_above_band_gap_eV": 0.36, "onset_of_direct_absorption_at_10_per_μm_eV": 2.25, "direct_absorption_at_589_nm_per_μm": 4.7, "efficiency_of_an_ideal_solar_cell_0.5_μm_thick_by_direct_absorption_percent": 17.1}, "structure": {"cell": {"a": 18.636, "b": 4.358, "c": 8.414, "beta": 115.79}, "sites": [["Tl", "2a", 0, 0, 0], ["Tl", "4i", 0.2918, 0, 0.1857], ["Tl", "4i", 0.3511, 0, 0.7203], ["Pu", "2c", 0, 0, 0.5], ["Se", "4i", 0.1622, 0, 0.5352], ["Se", "4i", 0.4581, 0, 0.2399]], "relaxed_in": "r²SCAN+rVV10", "starting_structure": "a calculated one from the Alexandria database"}, "ground_state": {"method": "r²SCAN+rVV10", "program": "dft", "energy_above_hull_meV_per_atom": 16, "magnetic_order": "antiferromagnetic"}, "notes_on_the_results": {"notes": ["Spin–orbit coupling takes much of r²SCAN+rVV10's gap, so this spectrum, which lacks it, may be far from the real one.", "Every transition is moved up by 0.50 eV, which makes the least direct gap 0.95 eV, as in HSE06. The band gap in HSE06 is 0.72 eV, and without phonons nothing is absorbed between the two.", "The transition across r²SCAN+rVV10's least direct gap is forbidden or nearly so: its Kane energy 2|p|²/m is under 0.01 eV. The first transition at that point whose mean Kane energy is 1 eV or more lies 1.29 eV higher.", "The polarisations' onsets lie close together: their spread, from where one reaches 1 per μm to where all do, is 0.07 eV.", "Up to 8 eV, the mean ε₂, smoothed by 0.1 eV, has peaks of 1.1 at 1.3 eV and 16 at 3.8 eV.", "Light of 589 nm lies above the direct gap, so the index there is the real part of a complex one, which we haven't tested and which can change fast with the wavelength. The mean index rises by 0.3597 from 656 to 486 nm, for an Abbe number of 7.8, which doesn't count, since the crystal absorbs at or near those wavelengths.", "Sunlight (AM1.5G) offers 59.6 mA/cm² above the band gap of 0.72 eV, of which a film 500 nm thick on a mirror, with no reflection at its front, absorbs 42.7 by direct transitions. With only the radiative loss of a perfect absorber with that gap, a film's efficiency would be 17.1%. That is as uncertain as the absorption near the edge.", "The shift exceeds the gap that it corrects, so the strength of the absorption near the edge is uncertain. Where that absorption is strong, the index is uncertain too, even at long wavelengths. In a magnet one shift for all transitions is crude, and those within an ion's own shell, which colour many such crystals, are missing. With Tl and Pu, spin–orbit coupling could lower the edge by anything from almost nothing to about 1.2 eV, and no value from this spectrum is corrected for that. If p, d or f levels of Tl and Pu form a band edge, spin–orbit coupling mixes them, which can brighten a weak or forbidden transition, though not one that parity forbids. r²SCAN+rVV10 misplaces the f levels of Pu, so the transitions from or to them are unreliable.", "The remaining notes are on the crystal's structure and ground state.", "The ground state's moments on plutonium are the spins alone, without the orbital moments that spin–orbit coupling brings. The real moments on plutonium, and their order, may be quite different, or they may vanish."]}, "run_times": {"this_property": ["HSE06 single point with band energies, 2 runs (20 atoms, 18 k-points, bands at 8 k-points, spin-polarised): 26 to 28 min each on 32 vCPUs (Intel Xeon).", "PBEsol+U single point, 2 runs (20 atoms, 8 k-points, spin-polarised): 41 to 88 s each on 4 vCPUs (Intel Xeon).", "PBEsol+U search for the lowest filling of the orbitals (20 atoms, 8 k-points, spin-polarised, light settings): 4.5 min on 4 vCPUs (Intel Xeon).", "r²SCAN+rVV10 single point with independent-particle optics, 2 runs (20 atoms, 80 k-points, spin-polarised): 18 min (1 k-point for the optics, 51 empty bands) and 92 min (131 empty bands, k·p interpolation between the k-points) on 16 vCPUs (Intel Xeon).", "Together these used 59 vCPU-hours."]}}